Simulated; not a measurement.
{"formula": "C2H4O2N2", "space_group": "P2_1/c", "property": "effective masses", "method": {"name": "r²SCAN+rVV10 without spin–orbit coupling or phonons, as the bare bands' conductivity masses, averaged over each edge's carriers at 300 K", "program": "The DFT code and BoltzTraP2 26.3.1", "known_error": "We have no test on crystals of molecules, whose masses depend strongly on the functional, and whose real carriers often hop as small polarons."}, "notes": ["A carrier's mass is the harmonic mean over directions.", "The distance to the next band is the least at one k-point, among the states within 0.1 eV of the edge.", "Coordinates of k are in the reciprocal axes of the conventional cell.", "The remaining notes are on the crystal's structure and ground state.", "In a crystal of molecules, the gap in r²SCAN+rVV10 was typically 35 to 45% narrower than by G₀W₀ in our tests."], "caution": "The crystal's structure or ground state is in some doubt; see the notes after the results.", "structure": {"cell": {"a": 3.384, "b": 6.15, "c": 8.778, "beta": 110.59}, "sites": [["C", "4e", 0.1071, 0.2217, 0.1381], ["H", "4e", 0.0212, 0.6131, 0.8718], ["H", "4e", 0.2927, 0.6698, 0.5996], ["O", "4e", 0.3834, 0.1506, 0.2623], ["N", "4e", 0.0645, 0.6052, 0.4967]], "relaxed_in": "r²SCAN+rVV10", "starting_structure": "a measured one from the Crystallography Open Database"}, "values": {"electron_mass_mₑ": 1.3, "electron_masses_by_direction_mₑ": {"along c": 1.1, "along b": 1.1, "normal to the bc plane": 1.8}, "electron_density_of_states_mass_mₑ": 1.3, "effective_density_of_conduction_states_at_300_K_per_cm3": 3.6e+19, "conduction_bottom_at": "zone-boundary point k = (0.5, 0, 0)", "distance_to_the_next_conduction_band_eV": 0.69, "hole_mass_mₑ": 3.0, "hole_masses_by_direction_mₑ": {"normal to the ab plane": 1.6, "along b": 3.5, "along a": 11}, "hole_density_of_states_mass_mₑ": 4.3, "effective_density_of_valence_states_at_300_K_per_cm3": 2.2e+20, "valence_top_at": "zone-boundary point k = (0.5, 0, 0)", "distance_to_the_next_valence_band_eV": 0.35}, "ground_state": {"method": "r²SCAN+rVV10", "program": "dft", "energy_above_hull_meV_per_atom": 232, "magnetic_order": "none"}, "notes_on_the_results": {"notes": ["The remaining notes are on the crystal's structure and ground state.", "Learned potentials relaxed some other structures of this formula and put them higher, and DFT didn't calculate them, so one may still be lower."]}, "run_times": {"this_property": ["r²SCAN+rVV10 single point with band energies, 5 runs (20 atoms, 60 k-points): from 8 s (bands at 265 k-points) to 10 s (bands at 102 k-points) on 16 vCPUs, summing to 43 s.", "BoltzTraP2, band interpolation and Boltzmann transport (20 atoms, 4 bands, 624 irreducible k-points): 9 s on 4 vCPUs (AMD EPYC).", "Together these used 12 vCPU-minutes."]}}